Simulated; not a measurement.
{"property": "XPS core-level shifts at a defect", "host": "monoclinic ZrO₂", "formula": "ZrO2", "space_group": "P2_1/c", "defect": "Ti on a site of Zr next to an interstitial F", "symbol": "Ti_Zr–F_i(-1)", "charge": -1, "series": ["Core-level shifts of F in monoclinic ZrO₂", "Core-level shifts of Ti in monoclinic ZrO₂", "Core-level shifts of the host's atoms around a guest on a site of Zr next to an interstitial F in monoclinic ZrO₂"], "method": "Every value is calculated by DFT, and not measured, in the plane-wave PAW program VASP 6.6.1. The cell has 144 sites, on a lattice from r²SCAN in our DFT code, with one mean-value k-point, a cutoff of 410 eV and the PAW files F, O, Ti_sv and Zr_sv. The start is the lowest state of this charge in an earlier search of many sites, shapes and spins, in r²SCAN and HSE06. Its relaxation is in the meta-GGA r²SCAN, as a closed shell. That state's bonds, charges and core levels are used to choose at most three atoms, within 5.5 Å of the defect. On that structure, r²SCAN, the screened hybrid HSE06 and the GGA PBEsol give each one's binding energy as the difference of two total energies (ΔSCF), without and with a whole core hole. Its electron leaves the cell, the valence electrons relax, and the atoms and the other core electrons are held. The hole has no spin, and there is no spin–orbit coupling. Such an energy holds a constant of the PAW file, so only its shift is given, from a reference in the same supercell. Our own code aligns each cell with the perfect one by its far atoms' core levels, and takes out the potential of a charged defect's images, as Kumagai and Oba's point charges (Phys. Rev. B 89, 195205) in the crystal's calculated static permittivity. Bader charges are from critic2, with the smooth valence density summed in the whole density's basins, so they can differ from all-electron ones. The warm-ups start from neutral atoms' density, which in a charged cell draws a harmless warning from VASP's mixer (BRMIX).", "definitions": "A positive shift is to a higher binding energy. It's that between two peaks of one sample, with one Fermi level, in the limit of few defects. A defect that moves the Fermi level also moves all the peaks together, which isn't counted. A charged defect's own potential is counted, with no screening by free carriers or by a nearby defect of the other sign. The initial-state part is from the Kohn–Sham core level in the ground state, and the screening part is the rest, which is negative where the electrons screen the hole better than at the reference. The final state is the one that an SCF with a closed shell reached, and there are no satellites, widths or intensities. Few atoms lie beside a dilute defect, so a shift doesn't show that its peak could be seen. A small v is a vacancy.", "lab_check": "This method missed its lab check, whose mark was a mean miss of 25%. On 36 shifts of a host's atom with one or two known bonds changed, r²SCAN's mean miss was 0.63 eV, or 56% of the measured shifts' mean size (59% in HSE06 and 52% in PBEsol). Of the 34 that were measured at 0.3 eV or more, it gave 33 the right sign and 1 almost no shift, but it gave the smaller shift of Si–H in silicon the wrong sign. All are lines of O, C, Si, Ge or As, so no metal's line was checked, and none was measured at a lone defect in a bulk crystal. They are of the same bond at a surface, at an interface or in a film, where its strain, screening and charge differ. Our shift was too large in 13 of the 14 where our defect was charged (mostly O–H), and too small in 15 of the 22 where it was neutral. On 6 shifts between two forms of a guest, mostly in heavily doped or implanted samples, r²SCAN's mean miss was 2.55 eV (89%), with every sign right. Most of that miss is from two shifts in SiO₂ between forms of opposite charge, which it made about 2.5 times too large.", "known_error": "In our tests in r²SCAN, a cell about twice as large moved 35 shifts at 16 charged defects by a mean 0.02 eV (1.5% of their mean size) and at most 0.08, and 12 shifts at 6 neutral ones by a mean 0.04 eV (6%) and at most 0.15, at a deep defect in silicon. A cutoff of 600 eV with harder PAW files for the light elements moved 20 shifts by a mean 0.01 eV (0.7%). Like atoms' core levels in the perfect cells differ by up to 0.04 eV, and mostly by under 0.01, so a shift of under 0.1 eV means little. Searching 61 defects again, with three times the random moves, found a lower state at 7 of their 183 stable charges (4%).", "lines": [{"line": "F 1s", "atom": "F1", "which": "the defect's own F", "neighbours_in_r²SCAN": "3 Zr at 2.22 to 2.34 Å and 6 O at 2.29 to 2.63 Å", "Bader_charge_in_r²SCAN_e": -0.8, "against": "the line of F_O(+1) in the same crystal", "shift_eV": {"r²SCAN": -1.79, "HSE06": -1.86, "PBEsol": -1.71}, "agreement_between_methods": "The three methods agree on the sign. They span 0.15 eV, or 8% of their mean size.", "parts_in_r²SCAN_eV": {"initial_state": -1.61, "screening": -0.18}, "alignment_and_images_included_in_r²SCAN_eV": -0.32, "reference_sites_in_r²SCAN": [{"neighbours": "3 Zr at 2.17 to 2.30 Å and 6 O at 2.50 to 2.80 Å", "Bader_charge_e": -0.8}]}, {"line": "Ti 2p", "atom": "Ti2", "which": "the defect's own Ti", "neighbours_in_r²SCAN": "7 O at 1.86 to 2.56 Å", "Bader_charge_in_r²SCAN_e": 2.29, "against": "the line of Ti_Zr(0) in the same crystal", "shift_eV": {"r²SCAN": -0.29, "HSE06": -0.31, "PBEsol": -0.27}, "agreement_between_methods": "The three methods agree on the sign. They span 0.04 eV, or 14% of their mean size.", "parts_in_r²SCAN_eV": {"initial_state": -0.33, "screening": 0.04}, "alignment_and_images_included_in_r²SCAN_eV": -0.1, "reference_sites_in_r²SCAN": [{"neighbours": "7 O at 1.88 to 2.33 Å", "Bader_charge_e": 2.31}]}, {"line": "O 1s", "atom": "O15", "which": "the O whose bonds the defect changes most, or one of several such, which is on or near a site of its own, 2.6 Å from the nearest part of the defect", "neighbours_in_r²SCAN": "3 Zr at 2.10 to 2.20 Å and 1 Ti at 2.56 Å", "Bader_charge_in_r²SCAN_e": -1.32, "against": "the line of O on the same kind of site in the perfect crystal", "shift_eV": {"r²SCAN": -0.5, "HSE06": -0.52, "PBEsol": -0.49}, "shift_from_the_mean_line_of_all_its_sites_eV": {"r²SCAN": -0.27, "HSE06": -0.27, "PBEsol": -0.27}, "agreement_between_methods": "The three methods agree on the sign. They span 0.03 eV, or 6% of their mean size.", "parts_in_r²SCAN_eV": {"initial_state": -0.42, "screening": -0.08}, "alignment_and_images_included_in_r²SCAN_eV": -0.15, "reference_sites_in_r²SCAN": [{"is_this_atom's": true, "share": 0.5, "neighbours": "4 Zr at 2.15 to 2.27 Å", "Bader_charge_e": -1.36, "shift_from_the_mean_eV": 0.22}, {"share": 0.5, "neighbours": "3 Zr at 2.05 to 2.16 Å", "Bader_charge_e": -1.3, "shift_from_the_mean_eV": -0.22}]}], "structure_in_r²SCAN": {"shape": "One F lies between the sites, with 3 Zr at 2.22 to 2.34 Å and 6 O at 2.29 to 2.63 Å. One Ti lies on a 7-fold site of Zr, with 7 O at 1.86 to 2.56 Å. Those two atoms are 3.35 Å apart.", "largest_force_eV_per_Å": 0.03, "triplet_above_the_closed_shell_at_this_structure_and_k_point_eV": 3.58, "nearest_and_most_shifted_atoms": {"columns": "atom, x, y and z (Å from the defect's middle), Bader charge (e), and initial-state shift (eV; F 1s, O 1s, Ti 2p and Zr 3d) from its own site in the perfect crystal, or for one of the defect's own atoms from its reference", "rows": ["F1 -0.064 0.102 -1.670 -0.80 -1.61", "Ti2 0.064 -0.102 1.670 +2.29 -0.33", "O3 -1.085 -1.269 2.544 -1.20 +0.17", "O4 -1.376 1.131 1.290 -1.24 +0.13", "O5 -0.829 -1.041 0.163 -1.22 -0.24", "O6 1.631 -0.949 0.654 -1.32 -0.09", "O7 0.827 1.472 2.948 -1.33 -0.26", "O8 1.286 -1.011 3.236 -1.33 -0.08", "Zr9 0.987 0.072 -3.621 +2.68 -0.08", "Zr10 0.542 -2.036 -1.054 +2.67 +0.01", "Zr11 -2.118 0.456 -0.597 +2.68 +0.22", "O12 -0.011 -1.706 -3.175 -1.28 -0.36", "O13 -1.237 2.209 -1.247 -1.29 -0.29", "O14 1.783 1.608 -2.306 -1.34 -0.30", "O15 1.301 1.676 0.314 -1.32 -0.42", "O16 2.226 -1.011 -1.999 -1.35 -0.30", "O17 -3.437 1.555 -2.287 -1.36 -0.26", "O18 1.720 -3.695 -2.255 -1.35 -0.24"]}, "references": {"F_O(+1)": "One F lies on a 3-fold site of O, with 3 Zr at 2.17 to 2.30 Å and 6 O at 2.50 to 2.80 Å. The site of O that holds F is of kind 2 of 2, which has 3 Zr at 2.05 to 2.16 Å in the perfect crystal.", "Ti_Zr(0)": "One Ti lies on a 7-fold site of Zr, with 7 O at 1.88 to 2.33 Å."}, "primitive_cell_Å": ["5.1534 0.0000 -0.0098", "0.0000 5.2249 0.0000", "-0.8617 0.0000 5.2606"], "supercell_matrix": [[-1, -2, -1], [1, -2, 1], [-2, 1, 1]], "nearest_image_Å": 12.5}, "run_times": ["r²SCAN relaxation in VASP, with core levels and a triplet's single point, 3 runs (144 to 145 atoms): 848 to 1,336 s each on 16 vCPUs (AMD EPYC).", "r²SCAN relaxation of the perfect cell in VASP, with core levels and Bader charges (144 atoms): 405 s on 16 vCPUs (AMD EPYC).", "r²SCAN single point in VASP, and its Bader charges in critic2, 4 runs (144 to 145 atoms): 231 to 312 s each on 16 vCPUs (AMD EPYC).", "r²SCAN single points without a core hole and with each, in VASP, from a semilocal warm-up, 4 runs (144 to 145 atoms): 260 to 1,216 s each on 16 vCPUs (AMD EPYC, Intel Xeon).", "HSE06 single point without a core hole, in VASP, from a semilocal warm-up, 4 runs (144 to 145 atoms): 667 to 1,397 s each on 16 vCPUs (AMD EPYC, Intel Xeon).", "HSE06 single point with a core hole, in VASP, from a semilocal warm-up, 7 runs (144 to 145 atoms): 846 to 10,553 s each on 16 vCPUs (AMD EPYC, Intel Xeon).", "PBEsol single points without a core hole and with each, in VASP, from a semilocal warm-up, 4 runs (144 to 145 atoms): 249 to 909 s each on 16 vCPUs (AMD EPYC, Intel Xeon).", "PBEsol single point without a core hole, in VASP, from a semilocal warm-up (144 atoms): 140 s on 16 vCPUs (AMD EPYC)."]}